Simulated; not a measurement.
{"formula": "C15H12AgF3N4O3S", "space_group": "P-1", "property": "Bader charges", "method": {"name": "r²SCAN+rVV10, with Bader's analysis of the density", "program": "our DFT code", "known_error": "In our tests on over 100 crystals, our DFT code's and VASP's mean charges of an element differed by 0.01 e in the median, and by about 0.3 e at most, in perchlorates, where our DFT code's match a calculation with all the electrons."}, "notes": ["Sites are numbered by element in the order of the structure's list, and are given only where an element's atoms differ by 0.05 e or more.", "A Bader charge is not an oxidation state: in a salt it's usually smaller, and in an alloy it also counts how the atoms share the space.", "Our own script averages the atoms' charges, and gives any maximum of the density on a bond between two like atoms of a non-metal or metalloid to those atoms.", "The remaining notes are on the crystal's structure and ground state.", "r²SCAN+rVV10 puts Cu's and Ag's filled d levels too high, so such a compound's gap is typically 0.6 to 1.1 eV too narrow, and can close."], "caution": "The crystal's structure or ground state is in some doubt; see the notes after the results.", "values": {"mean_charges_e": {"Ag": 0.7, "C": 0.31, "O": -1.4, "N": -1.29, "H": 0.21, "S": 3.48, "F": -0.68}, "charges_of_unlike_sites_e": {"C1": 0.93, "C2": -0.02, "C3": 0.1, "C4": -0.02, "C5": -0.02, "C6": -0.02, "C7": 1.83, "C8": 0.43, "C9": 0.46, "C10": -0.01, "C11": -0.01, "C12": -0.01, "C13": 0.94, "C14": 0.1, "C15": -0.02, "N1": -1.34, "N2": -1.25, "N3": -1.33, "N4": -1.26, "H1": 0.12, "H2": 0.46, "H3": 0.09, "H4": 0.46, "H5": 0.07, "H6": 0.09, "H7": 0.11, "H8": 0.46, "H9": 0.08, "H10": 0.07, "H11": 0.09, "H12": 0.48}, "mean_basin_volumes_Å3": {"Ag": 21.5, "C": 10.3, "O": 18.2, "N": 17.0, "H": 5.3, "S": 4.8, "F": 15.0}}, "structure": {"cell": {"a": 9.538, "b": 9.635, "c": 10.759, "alpha": 110.38, "beta": 110.33, "gamma": 91.51}, "sites": [["Ag", "2i", 0.145, 0.2696, 0.0117], ["C", "2i", 0.084, 0.942, 0.3105], ["C", "2i", 0.1065, 0.1838, 0.4995], ["C", "2i", 0.1471, 0.0406, 0.4555], ["C", "2i", 0.1656, 0.2769, 0.6427], ["C", "2i", 0.2206, 0.555, 0.4035], ["C", "2i", 0.2478, 0.9938, 0.558], ["C", "2i", 0.2544, 0.8916, 0.9874], ["C", "2i", 0.2389, 0.5855, 0.2912], ["C", "2i", 0.2666, 0.2309, 0.746], ["C", "2i", 0.3071, 0.0878, 0.7006], ["C", "2i", 0.3376, 0.6032, 0.5361], ["C", "2i", 0.3755, 0.6685, 0.3153], ["C", "2i", 0.4027, 0.2735, 0.3075], ["C", "2i", 0.4748, 0.6845, 0.5594], ["C", "2i", 0.4924, 0.7176, 0.4479], ["O", "2i", 0.1361, 0.6779, 0.7316], ["O", "2i", 0.1906, 0.6083, 0.9393], ["O", "2i", 0.3992, 0.6845, 0.8833], ["N", "2i", 0.0324, 0.8596, 0.1917], ["N", "2i", 0.1264, 0.5276, 0.155], ["N", "2i", 0.3009, 0.2409, 0.1995], ["N", "2i", 0.3191, 0.3206, 0.8896], ["H", "2i", 0.0282, 0.2202, 0.4209], ["H", "2i", 0.0199, 0.5036, 0.1505], ["H", "2i", 0.1152, 0.49, 0.3844], ["H", "2i", 0.1315, 0.5851, 0.0931], ["H", "2i", 0.1333, 0.3869, 0.6759], ["H", "2i", 0.278, 0.8831, 0.5243], ["H", "2i", 0.3249, 0.5789, 0.6227], ["H", "2i", 0.3089, 0.4304, 0.9133], ["H", "2i", 0.3843, 0.0506, 0.7788], ["H", "2i", 0.3884, 0.6932, 0.2285], ["H", "2i", 0.402, 0.2191, 0.5336], ["H", "2i", 0.4169, 0.303, 0.9555], ["S", "2i", 0.2438, 0.6954, 0.8715], ["F", "2i", 0.1159, 0.9247, 0.97], ["F", "2i", 0.3295, 0.9126, 0.1249], ["F", "2i", 0.3282, 0.9849, 0.9547]], "relaxed_in": "r²SCAN+rVV10", "starting_structure": "a measured one from the Crystallography Open Database"}, "ground_state": {"method": "r²SCAN+rVV10", "program": "our DFT code", "energy_above_hull_meV_per_atom": 295, "magnetic_order": "none"}, "notes_on_the_results": {"notes": ["The basins leave out 4% of the cell, where the density is under 0.001 electrons per bohr³.", "The remaining notes are on the crystal's structure and ground state.", "The crystal's relaxation moved far from the starting structure.", "Its volume ends 9% smaller than in the measured structure from which it began. The calculation leaves out thermal and zero-point expansion."]}, "run_times": {"this_property": ["Our DFT code, r²SCAN+rVV10 single point with Bader charges (78 atoms, 48 k-points): 74 s on 16 vCPUs (AMD EPYC)."]}}